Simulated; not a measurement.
{"formula": "TiTa2Nb5", "space_group": "I4/mmm", "property": "electric field gradients and quadrupole couplings", "method": {"name": "r²SCAN", "program": "dft", "known_error": "In our tests on 74 crystals, none a known magnet or with a U, 83 quadrupole couplings lay typically 10% from the measured ones, but small ones can be far off, and in four salts with nearly degenerate d orbitals Fe's Mössbauer splittings were mostly 1.6 to 3 times too large."}, "notes": ["The gradients are for atoms at rest. Vzz is the tensor's principal value of largest size. A coupling is the size of eQVzz/h, for the isotope's tabulated quadrupole moment Q (Stone, IAEA, INDC(NDS)-0833, 2021). A site's number counts its element's sites in the structure's order.", "Spin–orbit coupling is left out, which can move the gradients at and beside Ta. In our tests it moved some heavy elements' by next to nothing, and Bi's in Bi₂Se₃ by over half.", "The gradients are those of the magnetic state, whose order, uneven filling of the orbitals or slight distortion can give a site a gradient or an asymmetry that the structure's symmetry forbids. Where it makes a site's atoms differ, the largest is given. An NQR line leaves out the hyperfine field of that order, which would split it."], "caution": "Some of these results are doubtful; see the notes after them.", "structure": {"cell": {"a": 4.666, "c": 13.186}, "sites": [["Ti", "2a", 0, 0, 0], ["Ta", "4e", 0, 0, 0.2476], ["Nb", "2b", 0, 0, 0.5], ["Nb", "8g", 0, 0.5, 0.1254]], "relaxed_in": "r²SCAN", "starting_structure": "a calculated one from the Alexandria database"}, "values": {"sites": {"Ti": {"Vzz_1e21_V_per_m2": -0.11, "asymmetry": 0.0, "isotope": "49Ti", "quadrupole_coupling_size_MHz": 0.657, "highest_NQR_line_MHz": 0.141}, "Ta": {"Vzz_1e21_V_per_m2": 1.02, "asymmetry": 0.0, "isotope": "181Ta", "quadrupole_coupling_size_MHz": 77.8, "highest_NQR_line_MHz": 16.7}, "Nb1": {"Vzz_1e21_V_per_m2": -1.46, "asymmetry": 0.0, "Vzz_axis": "along c", "isotope": "93Nb", "quadrupole_coupling_size_MHz": 11.3, "highest_NQR_line_MHz": 1.88}, "Nb2": {"Vzz_1e21_V_per_m2": -0.86, "asymmetry": 0.54, "Vzz_axis": "at right angles to c", "isotope": "93Nb", "quadrupole_coupling_size_MHz": 6.63, "highest_NQR_line_MHz": 1.08}}}, "ground_state": {"method": "r²SCAN", "program": "dft", "energy_above_hull_meV_per_atom": 30, "magnetic_order": "ferromagnetic"}, "notes_on_the_results": {"notes": ["At Nb2, a coarser mesh of k-points changes the gradient by 6%.", "By Löwdin's projections, Nb1's d orbitals hold 4.44 electrons, and dxy + dx²−y² − (dxz + dyz)/2 − dz² is +0.01, with z along the axis of Vzz; Nb2's d orbitals hold 4.42 electrons, and dxy + dx²−y² − (dxz + dyz)/2 − dz² is +0.02, with z along the axis of Vzz. These counts move charge from anions to cations, so they compare only between sites with like neighbours, and to about 0.03 electron. A positive imbalance makes Vzz more positive, but uneven p orbitals, which aren't counted, often outweigh it.", "At Ti and Ta, a coarser mesh of k-points may change the gradient by up to a quarter, or by 0.04 × 10²¹ V/m² where it is small.", "The remaining notes are on the crystal's structure and ground state.", "DFT often gives a metal weak moments that the real one lacks, so this one's may not be real."]}, "run_times": {"this_property": ["r²SCAN single point with electric field gradients, 2 runs (8 atoms, spin-polarised): 41 s (1,600 k-points) and 53 s (3,087 k-points) on 16 vCPUs (AMD EPYC).", "r²SCAN single point (8 atoms, 800 k-points, spin-polarised): 71 s on 4 vCPUs (AMD EPYC).", "Together these used 30 vCPU-minutes."]}}